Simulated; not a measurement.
{"formula": "Y4AuO7", "space_group": "C2/m", "property": "Mössbauer parameters", "of": {"nucleus": "197Au"}, "method": {"name": "r²SCAN", "program": "dft", "known_error": "Those of linear gold(I) were 11 to 38% too small, and those of square-planar gold(III) up to 1.9 mm/s off, most of all where the measured one is near zero."}, "notes": ["Spin–orbit coupling is left out, which can move the gradients at and beside Au. In our tests it moved some heavy elements' by next to nothing, and Bi's in Bi₂Se₃ by over half."], "values": {"sites": {"Au": {"isomer_shift_mm_per_s": null, "quadrupole_splitting_mm_per_s": 5.39, "Vzz_1e21_V_per_m2": 50.8, "asymmetry": 0.09, "Vzz_axis": "at 90° to its shortest bond (to O)"}}}, "structure": {"cell": {"a": 12.364, "b": 4.09, "c": 9.011, "beta": 133.69}, "sites": [["Y", "4i", 0.2475, 0, 0.8338], ["Y", "4i", 0.4092, 0, 0.5943], ["Au", "2a", 0, 0, 0], ["O", "2b", 0, 0.5, 0], ["O", "4i", 0.0928, 0, 0.8784], ["O", "4i", 0.2002, 0, 0.5496], ["O", "4i", 0.3616, 0, 0.3039]], "relaxed_in": "r²SCAN", "starting_structure": "a guess, made by putting other elements into a structure that a learned potential had relaxed, and scaling its cell"}, "ground_state": {"method": "r²SCAN", "program": "dft", "energy_above_hull_meV_per_atom": 174, "magnetic_order": "none"}, "notes_on_the_results": {"notes": ["The parameters are for atoms at rest. Velocities are for the γ ray of 77.3 keV. The splitting has the sign of eQVzz, for the ground level's tabulated quadrupole moment Q of +547 mb (Stone, IAEA, INDC(NDS)-0833, 2021).", "At Au the isomer shift comes out as +0.52 mm/s.", "By Löwdin's projections in the DFT code, Au's d orbitals hold 9.27 electrons, and dxy + dx²−y² − (dxz + dyz)/2 − dz² is −0.31, with z along the axis of Vzz. These counts move charge from anions to cations, so they compare only between sites with like neighbours, and to about 0.03 electron. A positive imbalance makes Vzz more positive, but uneven p orbitals, which aren't counted, often outweigh it.", "The isomer shift is against a source in Pt, from the density at the nucleus by a straight line that is fitted to the measured shifts of 12 sites. It misses those by nearly a fifth of their range, so the shift isn't given as a value.", "The remaining notes are on the crystal's structure and ground state.", "The ground state's Fermi level lies about 2.2 eV above a gap of about 0.4 eV, with 1 electron between them for every 12 atoms, and about 0.9 eV below a gap of about 0.6 eV, with 1 hole between them for every 12 atoms."]}, "run_times": {"this_property": ["r²SCAN single point with electric field gradients (12 atoms, 1,176 k-points): 81 s on 4 vCPUs (Intel Xeon).", "r²SCAN single point with electric field gradients on a coarser k-mesh as a check (12 atoms, 576 k-points): 42 s on 4 vCPUs (Intel Xeon).", "r²SCAN single point (12 atoms, 576 k-points): 13 s on 16 vCPUs (AMD EPYC).", "Together these used 12 vCPU-minutes."]}}